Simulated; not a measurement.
{"formula": "ScZr2P3", "space_group": "Pnma", "property": "Bader charges", "method": {"name": "r²SCAN, with Bader's analysis of the density", "program": "our DFT code", "known_error": "In our tests on over 100 crystals, our DFT code's and VASP's mean charges of an element differed by 0.01 e in the median, and by about 0.3 e at most, in perchlorates, where our DFT code's match a calculation with all the electrons."}, "notes": ["A Bader charge is not an oxidation state: in a salt it's usually smaller, and in an alloy it also counts how the atoms share the space.", "Our own script averages the atoms' charges, and gives any maximum of the density on a bond between two like atoms of a non-metal or metalloid to those atoms.", "Electrons between the atoms, as in an electride, count as an atom's unless the density has a maximum there."], "values": {"mean_charges_e": {"Sc": 1.66, "Zr": 1.79, "P": -1.74}, "mean_basin_volumes_Å3": {"Sc": 10.5, "Zr": 13.5, "P": 24.6}}, "structure": {"cell": {"a": 7.487, "b": 5.298, "c": 11.223}, "sites": [["Sc", "4c", 0.1251, 0.25, 0.0825], ["Zr", "4c", 0.1239, 0.25, 0.7504], ["Zr", "4c", 0.1247, 0.25, 0.4172], ["P", "4c", 0.3737, 0.25, 0.9173], ["P", "4c", 0.3748, 0.25, 0.2499], ["P", "4c", 0.3751, 0.25, 0.583]], "relaxed_in": "r²SCAN", "starting_structure": "a calculated one from the Alexandria database"}, "ground_state": {"method": "r²SCAN", "program": "our DFT code", "energy_above_hull_meV_per_atom": 17, "magnetic_order": "none"}, "run_times": {"this_property": ["Our DFT code, r²SCAN single point with Bader charges (24 atoms, 210 k-points): 15 s on 16 vCPUs (AMD EPYC)."]}}